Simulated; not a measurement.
{"formula": "Zn4SeS3", "space_group": "R3m", "property": "dielectric response", "method": {"name": "r²SCAN perturbation theory, at 0 K", "program": "dft", "known_error": "In our tests against measurements, in r²SCAN, electronic permittivities of main-group and closed-shell compounds were typically 4% too high (65 crystals), and static ones under 20 were 4% off (85, mostly measured at room temperature)."}, "notes": ["The indices and the reflectance, at normal incidence, hold well below the gap and above the vibrations, and the polarisability is by Clausius and Mossotti's relation. A single permittivity is a mean over directions, and the single index and the reflectance follow from the mean electronic permittivity. The principal indices are listed lowest first, and the birefringence is their spread.", "Tensors have x along a and y in the plane of a and b, and a Born tensor is that of the atom at its site's listed position, with a row for each direction of the field. An element's sites are numbered in the structure's order.", "The listed frequencies are harmonic, at Γ and transverse, with each degenerate set given once. Stability away from Γ wasn't calculated.", "The static permittivity is for a cell that keeps its shape, so it leaves out any part from a piezoelectric strain.", "The remaining notes are on the crystal's structure and ground state.", "The gap in r²SCAN is typically 20 to 30% too narrow, by our tests."], "caution": "Some of these results are doubtful; see the notes after them.", "structure": {"cell": {"a": 3.859, "c": 37.837}, "sites": [["Zn", "3a", 0, 0, 0], ["Zn", "3a", 0, 0, 0.2445], ["Zn", "3a", 0, 0, 0.4963], ["Zn", "3a", 0, 0, 0.748], ["Se", "3a", 0, 0, 0.3092], ["S", "3a", 0, 0, 0.0615], ["S", "3a", 0, 0, 0.558], ["S", "3a", 0, 0, 0.8097]], "relaxed_in": "r²SCAN", "starting_structure": "a calculated one from the Alexandria database"}, "values": {"static_permittivity": 8.81, "electronic_permittivity": 5.67, "ionic_permittivity": 3.14, "refractive_index": 2.38, "principal_refractive_indices": [2.378, 2.383, 2.383], "birefringence": 0.005, "reflectance_below_the_gap": 0.167, "electronic_polarisability_Å3_per_formula_unit": 23.6, "static_permittivity_tensor": [[8.83, 0, 0], [0, 8.83, 0], [0, 0, 8.77]], "electronic_permittivity_tensor": [[5.68, 0, 0], [0, 5.68, 0], [0, 0, 5.66]], "born_charges_e": [{"site": "Zn1", "mean": 1.93, "tensor": [[1.96, 0, 0], [0, 1.96, 0], [0, 0, 1.88]]}, {"site": "Zn2", "mean": 2.0, "tensor": [[2.0, 0, 0], [0, 2.0, 0], [0, 0, 2.02]]}, {"site": "Zn3", "mean": 2.04, "tensor": [[2.02, 0, 0], [0, 2.02, 0], [0, 0, 2.07]]}, {"site": "Zn4", "mean": 2.05, "tensor": [[2.03, 0, 0], [0, 2.03, 0], [0, 0, 2.08]]}, {"site": "Se", "mean": -1.87, "tensor": [[-1.89, 0, 0], [0, -1.89, 0], [0, 0, -1.83]]}, {"site": "S1", "mean": -2.05}, {"site": "S2", "mean": -2.06, "tensor": [[-2.04, 0, 0], [0, -2.04, 0], [0, 0, -2.08]]}, {"site": "S3", "mean": -2.05, "tensor": [[-2.03, 0, 0], [0, -2.03, 0], [0, 0, -2.08]]}], "infrared_active_frequencies_cm-1": [50, 56, 69, 129, 139, 193, 223, 227, 265, 271, 277, 290, 334, 337], "permittivity_that_each_adds": [0.0, 0.0, 0.0, 0.01, 0.01, 0.01, 0.5, 0.49, 1.55, 0.01, 0.04, 0.52, 0.0, 0.0], "other_optical_frequencies_cm-1": [], "highest_polar_longitudinal_frequency_cm-1": 338}, "ground_state": {"method": "r²SCAN", "program": "dft", "energy_above_hull_meV_per_atom": 10, "magnetic_order": "none"}, "notes_on_the_results": {"notes": ["The k-mesh may be coarse for the vibrations. It wasn't refined further, since a small error in their forces would change the static permittivity by under 4%.", "Of the 3.14 that the ions add to the mean permittivity, 1.55 comes from the vibration at 265 cm⁻¹ (kinetic energy 69% S and 31% Zn), 0.52 from that at 290 cm⁻¹ (69% S and 25% Zn) and 0.50 from that at 223 cm⁻¹ (52% Zn and 48% Se). The polar vibrations' mean frequency, weighted by what each adds and taken over inverse squares, is 253 cm⁻¹.", "The lowest optical vibration's kinetic energy is 59% Zn, 30% Se and 12% S, and the highest one's 81% S and 19% Zn."]}, "run_times": {"this_property": ["r²SCAN DFPT Γ-point phonons, permittivity and Born charges with their ground state (8 atoms, 98 k-points, 392-point k-mesh for the density and further k-points of its own for the field's response): 34 s on 16 vCPUs (AMD EPYC)."]}}